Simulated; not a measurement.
{"film": "Mo2N", "face": "β-Mo₂N(001)", "precursor": "MoO2Br2", "co_reactants": ["N2H4"], "about": "A calculated cycle of thermal atomic layer deposition (ALD), in growth on one face of the film itself, so it says nothing of nucleation on another material. Its values are calculated, and use a measurement only where they say so. The precursor and the process may never have been tried, and volatility wasn't calculated. * marks an adsorbed species, (g) a gas and (s) a solid. Formulas show which atoms are joined, and no multiple bonds.", "caveat": "In rev-vdW-DF2's tests of this slab with Cl, CO and an adatom, a finer k-mesh than the energies' moved an energy of adsorption by up to 0.03 eV (1.3%), a wider cell (where the site was the same) by 0.01 eV (0.4%), and more held layers by 0.01 eV (0.6%), where the percentages are of those energies' mean size. In rev-vdW-DF2 3.5% of the bulk crystal's phonon modes are imaginary, down to 125i cm⁻¹, so it may distort, though this slab didn't. By that functional's static energies this ending would take up more N wherever the film is stable, so a lone fragment here binds to a face that would probably be partly covered. Vibrations are taken on a rigid slab, so by the reduced mass the stretch of a bond to one of its N, other than H's, can be a quarter or more too low. The film is taken to be this form of the crystal, though it may grow in another, or be amorphous.", "series": ["Thermal ALD on β-Mo₂N(001) with N2H4, in which the metal's precursor changes", "Thermal ALD on β-Mo₂N(001) from MoO2Br2, in which the co-reactant changes", "Thermal ALD from MoO2Br2 and N2H4, in which the film or its face changes"], "conditions": "MoO2Br2 at 10 Pa for 2 s, then N2H4 at 100 Pa for 10 s, each followed by 5 s in vacuum.", "method": {"slab": "The slab was cut from the crystal at rev-vdW-DF2's lattice (a = 4.244, c = 7.987 Å), and is 10.3 Å thick, with its lowest 67% of atoms held and Mo and N outermost. In rev-vdW-DF2 it had the lowest surface energy of 12 endings with the film's own formula, of 8 low-index faces that aren't polar, each in its smallest cell.", "dft": "Plane-wave PAW DFT in our DFT code. Each adsorbed fragment and each step was calculated alone on a slab about 11 to 14 Å wide. Learned potentials proposed poses and paths, and rev-vdW-DF2 gave the structures and the adsorbates' harmonic vibrations. r²SCAN+rVV10, optB88-vdW and RPBE are single points on those. optB88-vdW is close kin to rev-vdW-DF2, so their agreement shows little. RPBE has no dispersion, and can leave a molecule unbound on those structures, which acts as a false barrier to its landing, so its kinetics means little for bulky precursors.", "network": "The steps were listed by rule: the loss of each ligand, the scissions of small fragments, chosen transfers of H and of ligands, and the ways to volatile products. A step outside that list may be faster. A metal complex or silane that any of our cycles doses is taken only in the pose in which it lands, even where a step makes it on the face. Some have a form that is lower by 0.2 to about 2 eV, so such a step can be far too slow. On a nitride the metal can also take one NH3, or a fragment of it, which may have fewer H as ligands leave. It keeps that while its other ligands leave in one assumed order. The metal and its N then join a nitride as at a kink, bare or with one adsorbed O, or in the further run with one halogen, and nitrides can grow in every run. No N bridges two adsorbed metal atoms, and the slab's own N can be bonded to, but leaves only by way of the solid. An amine or a hydrazine gives the metal N only by breaking on the face. For crowding, species with only N, H and the metal count as a co-reactant's, whichever reactant brought their N.", "rates": "Harmonic transition-state theory, on the adsorbates' own modes less a saddle's lowest, with those under 50 cm⁻¹ raised to that, and ideal gases with their full entropy. There's no tunnelling, and equivalent paths count once. Diffusion and a molecule's landing in its adsorbed state are assumed to have no barrier. An atom joins or leaves a solid, with no barrier, as a bare adatom. On a flat face a lone one usually lies well above the solid, so the last ligand may leave more easily at a real step or island. A metal atom can also do so with one of the face's O, as at a kink, and in a further run with one halogen. Either can give etching, which may or may not be real. Where DFT's layers of a compound film's own elements, or of Al or Zn, gather into islands, atoms also pass straight between those and the solids, which can speed etching as well as growth, though a step's values are a lone adatom's. Other atoms first have to leave theirs.", "simulation": "Our own mean-field rate equations, with 15 sites a nm² and nothing fitted to measurements, ran from the clean face for up to 100 cycles. Residues can go on building up for thousands, so even a growth that isn't marked as still changing may later fall, or stop. By-products never return, one with a metal, Si or B but no C or H leaves no faster than its vapour pressure in that functional allows (where it isn't also a reactant, and the calculated solids and 100 Pa of O2 can make it up; RPBE's is often many powers of ten above the others', and can give false etching), and the face keeps its structure. In a cycle, residues stay on top and block the face, and a solid that their chemical potentials favour is only noted. The precursor was also run by itself, on the steps that all its cycles on this face share, and once more with its metal's carbides, nitrides, oxides and phosphides free to grow and one atomic layer of the film within reach. Any carbon of its own can also become graphite, with no barrier, in a third such run, and in no other. In those three its own O, and its N except on a nitride, are crowded as its other fragments are. No other solid has a surface of its own, so the model can miss the growth of an oxide that ends a real window. The cycles ended sooner only where they repeated exactly, or were very slow to integrate. Any others are marked as still changing if their deposit varied by over 5% plus 0.005 atoms a nm² in the last 30, unless they swing. A swing's mean can depend on the time steps. The metal and each calculated compound of the film's two elements can grow, with no barrier to nucleation or to mixing, though a bare metal atom reaches a compound only through its pure solid, and one atomic layer of the earlier film can react in each cycle, or in the whole of a reactant's run by itself. Many windows rest on that depth. Bare foreign adatoms that are under 1e-20 a site name no solid, unless the face also holds islands of them, or bare carbon chains.", "crowding": "A fragment's binding weakens as in DFT's layers of it, or of one with the same two or more atoms other than H, and steeply beyond the densest, which a small cell can make too sharp for a large ligand. Any other, and NH3, is raised by the layer's spreading pressure times its van der Waals footprint, and if it's volatile by at most its binding. Any attraction in DFT's layers is left out, unless single atoms gather into islands. A gas with a calculated vapour pressure counts as volatile above 1e-4 Pa, a sharp switch that can itself start or stop the growth. Only this cycle's own layers lend their curves, so another cycle on this face may crowd the same fragment differently. A molecule that may lie on top of the layer takes almost no room, so one that evaporates slowly can pile up past a layer. A metal complex's saddle is raised as its reactants are, and any other by the mean of its two sides. There are no hydrogen bonds between unlike species, so NH3 and H2O are hindered too much. In 5678 of our rev-vdW-DF2 calculations of a fragment or a saddle in a layer of another, made after this rule was chosen, the mean rise was 0.52 eV, and 0.80 eV by this rule, whose mean error was 0.50 eV (77% of the rises' mean size). 40% of those layers were of O, CO, Cl or F, and 75% on pure metals. A full layer can jam, since a step's products need their whole size in it, which can give a false lack of growth. Growth can be very sensitive to those sizes: making one residue 7% smaller cut one cycle's a hundredfold, and giving fragments that differ only in H their own sizes, in place of one, moved some onsets by over 200 K, in several functionals alike. The model also assumes that H crowds only H, that bare metal atoms crowd only each other, that a co-reactant's own O, N, halogen, Si, B, Al or Zn species crowd only each other (but for O beside a halide or oxide precursor), and that all the rest crowd each other. In DFT's layers those groups do crowd each other. The assumption stands in for a real layer's defects and for reactions on top of it, so the groups' amounts can add up to more than a real face holds. One further run has a single group."}, "checks_against_measurements": ["This model missed our pass mark against published processes (70% of each outcome right, and temperatures within 50 K, better than guessing their median and 75% in order). So did an earlier version, whose cases guided its changes. It ran at its own doses, on flat faces, and is fitted to no case, but wasn't built blind to any. Growth counted, self-limited or not, at any temperature that the paper tried, unless one foreign solid stayed favoured. The figures are rev-vdW-DF2's. Its new cases are too few for a pass. Of 6 processes that grew the metal, it grew it in 3, but all of those are just old cases with one more dose. In 6 that grew an oxide or a nitride, it grew no metal, but nothing else either. For 7 precursors, its temperatures of decomposition were a mean 219 K from the published ones (42% of the absolute temperature; +162 K with its sign), or 120 K (23%; +40 K) if their carbon can become graphite, against 85 K for guessing their median. Many of the published ones are only upper bounds, and one is disputed. On the old cases, which are no test of the changes, it grew the metal in 19 of the 24 that did (RPBE in 4, and rev-vdW-DF2 in 2 if every adsorbate crowds every other), and wrongly in 3 of the 11 that didn't. It was off by 78 K (16%; +58 K) in 18 lowest reported temperatures of growth, against 47 K for guessing, and by 267 K (50%; +255 K) in 8 of decomposition, or 126 K (24%; +37 K) with graphite, against 86 K. Temperatures outside 50 to 650 °C count as those ends, and without graphite 9 of the 15 precursors didn't decompose below 650 °C. Most of the processes that grew the metal burn the ligands of Ru, Rh or Ir, and none confirms the model's growth from a chloride, or of a silicide or an aluminide.", "The model also missed our pass mark on published processes for Co, Cu, Ni, Pt, W and four nitrides, with no silicide or aluminide among them. They were listed beforehand, but the model was then changed after runs on closely related cycles, and a few weren't calculated. In rev-vdW-DF2 it grew the metal in 13 of 15 that did (7 if every adsorbate crowds every other, and 4 in RPBE), though two of those were only a Cu precursor's own decomposition. The count stayed at 13 until more of nitrogen's steps were added, which made it 14, but that came after these results had been seen, so the gain is no test. It grew the metal in just 2 of 12 more that had been set aside as poorer tests. It grew a conducting nitride in 2 of 10 that did, and only from 450 °C. Of 28 that gave an oxide, another nitride or nothing, it wrongly grew the conductor in 11 (4 with that crowding), and nothing in 14. With O₂ or O₃ as the only co-reactant, all 12 processes of Co, Cu, Ni and W really gave oxides, but it gave the metal in 7. It was off by a mean 122 K (23% of the absolute temperature; +89 K with its sign) in 11 lowest reported temperatures of growth, most of all on the nitrides, against 79 K for guessing their median. In 11 temperatures of decomposition, many only bounds and none on Cu or Ni, it was off by 264 K (51%; +264 K), or 135 K (26%; +84 K) with graphite, against 66 K. Those figures count as 650 °C the 2 that didn't grow below that, and the 7 that didn't decompose (1 with graphite).", "Against the tabulated enthalpies of 26 whole reactions of 12 precursors (halides, carbonyls and RuO₄), for each molecule of precursor, the mean absolute error was 1.57 eV (47% of the mean size) in rev-vdW-DF2, 1.59 (47%) in r²SCAN+rVV10, 1.94 (57%) in optB88-vdW and 1.76 (52%) in RPBE. Every one was too far uphill in every method, so the methods' spread doesn't show this error. VASP repeated three of them in all but RPBE, and was a further 0.05 to 0.36 eV uphill (2% to 13% of the error). In rev-vdW-DF2, 93 differences between them of over 0.3 eV (5.1 on average) were 15% off, and 95% had the right sign. So rev-vdW-DF2 missed our pass mark (0.5 eV and 15%). For 3 that burn two precursors' ligands, the mean absolute error was 5.53 eV (8.9% of the mean size) in rev-vdW-DF2, 4.46 (7.1%) in r²SCAN+rVV10, 5.67 (9.1%) in optB88-vdW and 4.88 (7.8%) in RPBE. So rev-vdW-DF2 missed our pass mark (the same).", "Against 15 barriers of small molecules on Ru, Rh, Ir and NiAl, derived from measurements (three are those of functionals that match molecular beams, one of them RPBE), the mean absolute error was 0.41 eV (46% of the mean size) in rev-vdW-DF2, 0.50 (55%) in r²SCAN+rVV10, 0.35 (39%) in optB88-vdW and 0.16 (18%) in RPBE. On average rev-vdW-DF2 put the 7 from the gas 0.56 eV (77%) too low, the 5 splittings on the surface 0.29 eV (31%) too low and the 3 recombinations 0.28 eV (22%) too high. In rev-vdW-DF2, 29 differences between them of over 0.2 eV (0.87 on average) were 58% off, and 86% had the right sign. So rev-vdW-DF2 missed our pass mark (0.2 eV and 25%, with differences under 50% off and 85% right in sign). RPBE met it. Trends between faces are barely tested. No measured case had a halogen, a precursor or a large ligand, or was on Mo or a silicide.", "Against 9 binding energies of H, O and small molecules on Ru, Rh and Ir, derived from measurements, the mean absolute error was 0.33 eV (29% of the mean size) in rev-vdW-DF2, 0.49 (43%) in r²SCAN+rVV10, 0.33 (29%) in optB88-vdW and 0.29 (25%) in RPBE. In rev-vdW-DF2, all of them were too strong. RPBE's error is mostly that of NH₃ and two alkanes, which it binds too weakly or not at all. In rev-vdW-DF2, 7 differences between them of over 0.2 eV (0.61 on average) were 25% off, and 100% had the right sign. So rev-vdW-DF2 missed our pass mark (0.2 eV and 25%, with differences under 50% off and 85% right in sign). Trends between faces are barely tested. No measured case had a halogen, a precursor or a large ligand, or was on Mo or a compound."], "this_network": {"fragments": 75, "steps": {"with a saddle": 145, "with no saddle on their lowest proposed path": 6, "with an estimated top": 14, "dropped, since a fragment of theirs falls apart by itself": 5, "left out for want of a value": 5}, "layers": 10, "left_out": ["MoO2(HBr)(NH)Br* → MoO2(NH)Br* + HBr*", "MoO2(HBr)NBr* → MoO2NBr* + HBr*", "MoO2(NH3)Br2* → MoO2(HBr)(NH2)Br*", "MoO2(NH)Br2* → MoO2(HBr)NBr*", "MoO2NBr* + H* → MoO2N* + HBr*"]}, "how_steps_are_given": "Each functional's list is the reaction energy and the barrier (electronic, in eV), and log10 of the rate constant per second at 200, 300 and 400 °C. All are for the bare face, and count from reactants that lie apart, so crowding changes them. A rate is the constant times each reactant's coverage, and a landing's is for one site at its dose's pressure. The bonds and the prefactor are rev-vdW-DF2's, and the prefactor goes with the electronic barrier at 300 °C. The lists of fastest steps rank only scissions, chosen transfers and desorption, and not additions or most other reverse steps, which may be faster.", "cycle": {"simulation": "rev-vdW-DF2's at 375 °C", "outcome": "self-limited growth, off the film's composition", "its last cycle's balance for each Mo atom, to two figures, without traces but with side reactions, which an endless supply of gas can make huge": "MoO2Br2(g) + 2300 N2H4(g) → MoN(s) + 0.99 Br2(g) + 4600 H2(g) + 2300 N2(g) + 0.39 NH3(g) + 2 H2O(g)", "doubt": "For its gases to leave at 375 °C, the model's crowding has to weaken their binding: Br2's by at least 3.4 eV. On a real face they may stay, or react in another way.", "route": "One closed route along that cycle's net flows, for one unit of MoN. Others run beside it, so its net reaction needn't be the balance.", "net": {"reaction": "MoO2Br2(g) + 9/2 N2H4(g) → MoN(s) + Br2(g) + 7 H2(g) + 4 N2(g) + 2 H2O(g)", "electronic energy, and free energy at 200, 300 and 400 °C with each gas at 1 bar, in eV": {"rev-vdW-DF2": [-0.58, -7.38, -8.42, -9.49], "r²SCAN+rVV10": [0.06, -6.75, -7.78, -8.85], "optB88-vdW": [-0.87, -7.68, -8.72, -9.78], "RPBE": [-0.43, -7.24, -8.28, -9.34]}, "agreement": "The functionals agree on the sign at 300 °C, where they differ by up to 0.94 eV, or 11% of its mean size."}, "doses": [{"dose": "MoO2Br2", "sum": "MoO2Br2(g) + 2 Br* → MoO2Br2* + Br2(g)", "steps": [{"step": "MoO2Br2(g) → MoO2Br2*", "rev-vdW-DF2": [-5.51, 0.0, 3.7, 3.6, 3.6], "r²SCAN+rVV10": [-6.13, 0.0, 3.7, 3.6, 3.6], "optB88-vdW": [-5.53, 0.0, 3.7, 3.6, 3.6], "RPBE": [-3.61, 0.0, 3.7, 3.6, 3.6]}, {"step": "2 Br* → Br2(g)", "note": "No minimum was found for Br2*, whose pieces stand for it.", "rev-vdW-DF2": [5.47, 5.47, -42.7, -32.7, -25.7], "r²SCAN+rVV10": [5.96, 5.96, -48.0, -37.1, -29.4], "optB88-vdW": [5.49, 5.49, -42.9, -32.9, -25.9], "RPBE": [4.34, 4.34, -30.7, -22.8, -17.3], "log10_prefactor": 15.4}]}, {"dose": "N2H4", "sum": "MoO2Br2* + 9/2 N2H4(g) → MoN(s) + 7 H2(g) + 4 N2(g) + 2 H2O(g) + 2 Br*", "steps": [{"step": "N2H4(g) → N2H4*", "times": "9/2", "rev-vdW-DF2": [-1.81, 0.0, 5.2, 5.1, 5.1], "r²SCAN+rVV10": [-1.91, 0.0, 5.2, 5.1, 5.1], "optB88-vdW": [-1.79, 0.0, 5.2, 5.1, 5.1], "RPBE": [-0.84, 0.0, 5.2, 5.1, 5.1]}, {"step": "N2H4* → 2 NH2*", "times": "1/2", "rev-vdW-DF2": [-2.21, 0.25, 11.4, 11.8, 12.1], "r²SCAN+rVV10": [-2.37, 0.31, 10.8, 11.2, 11.6], "optB88-vdW": [-2.28, 0.21, 11.9, 12.2, 12.4], "RPBE": [-2.16, 0.24, 11.6, 11.9, 12.2], "bonds_at_the_saddle": "N–N 1.76 Å", "log10_prefactor": 14.0}, {"step": "MoO2Br2* + NH2* → MoO2(NH2)Br2*", "note": "In DFT further bonds parted beyond its top.", "rev-vdW-DF2": [0.68, 1.25, 0.1, 2.4, 4.0], "r²SCAN+rVV10": [0.66, 1.25, 0.0, 2.4, 4.0], "optB88-vdW": [0.65, 1.22, 0.4, 2.7, 4.3], "RPBE": [0.43, 1.01, 2.7, 4.5, 5.9], "bonds_at_the_saddle": "Mo–N 2.85 Å", "log10_prefactor": 13.4}, {"step": "MoO2(NH2)Br2* → MoO2(NH2)Br* + Br*", "rev-vdW-DF2": [-1.36, 0.08, 11.7, 11.8, 11.9], "r²SCAN+rVV10": [-1.35, 0.12, 11.3, 11.5, 11.6], "optB88-vdW": [-1.31, 0.07, 11.8, 11.9, 12.0], "RPBE": [-1.02, 0.06, 11.9, 12.0, 12.1], "bonds_at_the_saddle": "Mo–Br 3.19 Å", "log10_prefactor": 12.5}, {"step": "MoO2(NH2)Br* → MoO2(NH)Br* + H*", "rev-vdW-DF2": [0.42, 1.52, -1.1, 1.5, 3.2], "r²SCAN+rVV10": [0.44, -2.1, 0.6, 2.5], "optB88-vdW": [0.46, 1.56, -1.4, 1.2, 3.0], "RPBE": [0.53, 1.58, -1.7, 1.0, 2.8], "bonds_at_the_saddle": "N–H 1.49 Å", "log10_prefactor": 14.9}, {"step": "MoO2(NH)Br* → MoO2NBr* + H*", "rev-vdW-DF2": [0.3, -2.3, 0.4, 2.4], "r²SCAN+rVV10": [0.32, 1.75, -3.7, -0.7, 1.4], "optB88-vdW": [0.33, 1.64, -2.6, 0.2, 2.2], "RPBE": [0.33, 1.61, -2.3, 0.5, 2.4], "bonds_at_the_saddle": "N–H 1.50 Å", "log10_prefactor": 14.7}, {"step": "MoO2NBr* → MoO2N* + Br*", "rev-vdW-DF2": [-0.38, 0.02, 12.3, 12.4, 12.4], "r²SCAN+rVV10": [-0.29, 0.02, 12.3, 12.3, 12.4], "optB88-vdW": [-0.34, 0.02, 12.4, 12.4, 12.4], "RPBE": [-0.23, 0.03, 12.2, 12.3, 12.3], "bonds_at_the_saddle": "Mo–Br 3.25 Å", "log10_prefactor": 12.5}, {"step": "MoO2N* → MoON* + O*", "rev-vdW-DF2": [0.74, 1.13, 1.2, 3.3, 4.8], "r²SCAN+rVV10": [0.83, 1.19, 0.6, 2.8, 4.4], "optB88-vdW": [0.72, 1.09, 1.7, 3.7, 5.1], "RPBE": [0.91, 1.27, -0.2, 2.2, 3.8], "bonds_at_the_saddle": "Mo–O 2.48 Å", "log10_prefactor": 13.3}, {"step": "MoON* → MoN(s) + O*, as at a kink, with no saddle by assumption", "reaction_energy_eV": {"rev-vdW-DF2": -0.82, "r²SCAN+rVV10": -0.78, "optB88-vdW": -0.75, "RPBE": -0.5}}, {"step": "N2H4* + O* → NH2NH* + OH*", "times": "4", "rev-vdW-DF2": [-0.3, 0.0, 13.0, 13.1, 13.1], "r²SCAN+rVV10": [-0.37, 0.0, 13.0, 13.1, 13.1], "optB88-vdW": [-0.3, 0.0, 13.0, 13.1, 13.1], "RPBE": [-0.26, 0.0, 13.0, 13.1, 13.1], "bonds_at_the_saddle": "N–H 1.28 Å, H–O 1.19 Å", "log10_prefactor": 13.1}, {"step": "NH2NH* → NHNH* + H*", "times": "4", "rev-vdW-DF2": [-0.75, 0.77, 6.5, 7.7, 8.5], "r²SCAN+rVV10": [-0.69, 0.86, 5.5, 6.9, 7.8], "optB88-vdW": [-0.68, 0.8, 6.2, 7.4, 8.2], "RPBE": [-0.58, 0.88, 5.3, 6.6, 7.6], "bonds_at_the_saddle": "N–H 1.38 Å", "log10_prefactor": 14.4}, {"step": "NHNH* → NHN* + H*", "times": "4", "rev-vdW-DF2": [-0.09, 1.09, 3.2, 5.0, 6.3], "r²SCAN+rVV10": [-0.05, 1.14, 2.7, 4.6, 5.9], "optB88-vdW": [-0.03, 1.12, 3.0, 4.8, 6.1], "RPBE": [-0.03, 1.11, 3.0, 4.8, 6.1], "bonds_at_the_saddle": "N–H 1.53 Å", "log10_prefactor": 14.6}, {"step": "NHN* → N2* + H*", "times": "4", "rev-vdW-DF2": [-0.25, 0.92, 5.0, 6.5, 7.5], "r²SCAN+rVV10": [-0.23, 0.96, 4.5, 6.1, 7.2], "optB88-vdW": [-0.2, 0.93, 4.8, 6.3, 7.4], "RPBE": [-0.2, 0.94, 4.8, 6.3, 7.4], "bonds_at_the_saddle": "N–H 1.50 Å", "log10_prefactor": 14.6}, {"step": "N2* → N2(g)", "times": "4", "rev-vdW-DF2": [1.45, 1.45, 1.8, 4.4, 6.2], "r²SCAN+rVV10": [1.52, 1.52, 1.1, 3.8, 5.7], "optB88-vdW": [1.38, 1.38, 2.6, 5.0, 6.8], "RPBE": [0.55, 0.55, 11.4, 12.3, 12.9], "log10_prefactor": 17.1}, {"step": "2 OH* → H2O* + O*", "times": "2", "note": "Its lowest proposed path had no saddle. Any further barrier is the height of a pose on that path over the lowest one.", "rev-vdW-DF2": [0.31, 0.31, 10.7, 11.4, 11.9], "r²SCAN+rVV10": [0.37, 0.37, 10.0, 10.8, 11.4], "optB88-vdW": [0.32, 0.32, 10.6, 11.3, 11.8], "RPBE": [0.25, 0.25, 11.3, 11.9, 12.3], "log10_prefactor": 14.1}, {"step": "H2O* → H2O(g)", "times": "2", "rev-vdW-DF2": [0.82, 0.82, 7.2, 8.6, 9.5], "r²SCAN+rVV10": [0.92, 0.92, 6.1, 7.7, 8.7], "optB88-vdW": [0.83, 0.83, 7.1, 8.5, 9.4], "RPBE": [0.35, 0.35, 12.3, 12.7, 13.0], "log10_prefactor": 15.8}, {"step": "2 H* → H2*", "times": "7", "rev-vdW-DF2": [0.37, 0.56, 6.6, 7.8, 8.6], "r²SCAN+rVV10": [0.29, 0.45, 7.8, 8.8, 9.4], "optB88-vdW": [0.26, 0.44, 7.8, 8.8, 9.4], "RPBE": [0.26, 0.42, 8.0, 8.9, 9.6], "bonds_at_the_saddle": "H–H 1.35 Å", "log10_prefactor": 12.7}, {"step": "H2* → H2(g)", "times": "7", "rev-vdW-DF2": [0.58, 0.58, 9.6, 10.5, 11.2], "r²SCAN+rVV10": [0.69, 0.69, 8.4, 9.5, 10.3], "optB88-vdW": [0.55, 0.55, 9.9, 10.7, 11.3], "RPBE": [0.33, 0.33, 12.3, 12.7, 13.0], "log10_prefactor": 15.6}]}]}, "competing_reactions": {"fastest_steps_of_each_reactant_and_ligand": {"MoO2Br2*": [{"step": "MoO2Br2* → MoO2Br* + Br*, with no saddle by assumption", "note": "Many starts of MoO2Br2* fell apart as they relaxed on the learned potential PET-MAD, so the simulation lets it split and rejoin with no saddle, beside any path that has one. DFT didn't test that.", "reaction_energy_eV": {"rev-vdW-DF2": 0.09, "r²SCAN+rVV10": 0.17, "optB88-vdW": 0.11, "RPBE": 0.13}}, {"step": "MoO2Br2* → MoO2Br* + Br*", "rev-vdW-DF2": [0.09, 0.18, 10.8, 11.1, 11.4], "r²SCAN+rVV10": [0.17, 0.18, 10.8, 11.1, 11.4], "optB88-vdW": [0.11, 0.17, 10.9, 11.2, 11.4], "RPBE": [0.13, 0.2, 10.6, 11.0, 11.2], "bonds_at_the_saddle": "Mo–Br 3.31 Å", "log10_prefactor": 12.7}, {"step": "MoO2Br2* → MoOBr2* + O*", "note": "In DFT further bonds parted beyond its top.", "rev-vdW-DF2": [1.3, 1.61, -3.5, -0.5, 1.6], "r²SCAN+rVV10": [1.44, 1.64, -3.8, -0.8, 1.4], "optB88-vdW": [1.3, 1.59, -3.3, -0.3, 1.7], "RPBE": [1.35, 1.6, -3.4, -0.4, 1.7], "bonds_at_the_saddle": "Mo–O 3.30 Å", "log10_prefactor": 13.6}, {"step": "MoO2Br2* → MoO2Br2(g)", "rev-vdW-DF2": [5.51, 5.51, -39.1, -29.0, -22.0], "r²SCAN+rVV10": [6.13, 6.13, -45.7, -34.4, -26.6], "optB88-vdW": [5.53, 5.53, -39.3, -29.2, -22.1], "RPBE": [3.61, 3.61, -18.9, -12.3, -7.8], "log10_prefactor": 19.5}], "N2H4*": [{"step": "N2H4* + O* → NH2NH* + OH*", "values": "as above"}, {"step": "N2H4* → 2 NH2*", "values": "as above"}, {"step": "N2H4* → NH2NH* + H*", "rev-vdW-DF2": [-0.65, 0.57, 9.0, 9.7, 10.2], "r²SCAN+rVV10": [-0.67, 0.61, 8.6, 9.4, 10.0], "optB88-vdW": [-0.63, 0.61, 8.6, 9.4, 10.0], "RPBE": [-0.48, 0.67, 8.0, 8.9, 9.5], "bonds_at_the_saddle": "N–H 1.45 Å", "log10_prefactor": 14.7}, {"step": "N2H4* → N2H4(g)", "rev-vdW-DF2": [1.81, 1.81, -1.1, 2.0, 4.3], "r²SCAN+rVV10": [1.91, 1.91, -2.2, 1.2, 3.5], "optB88-vdW": [1.79, 1.79, -0.9, 2.2, 4.4], "RPBE": [0.84, 0.84, 9.3, 10.6, 11.6], "log10_prefactor": 18.0}]}, "the_precursor_alone": {"about": "One dose and purge of the precursor on the clean face at 400 °C, in rev-vdW-DF2's simulation.", "gases_given_off_less_taken_up_per_nm2": {"MoO2Br2(g)": -2.9, "MoOBr3(g)": 0.011}, "left_on_each_nm2": {"N*": 5.0, "MoO2Br2*": 2.8}, "one_of_its_routes": "MoO2Br2(g) → MoO2Br2*", "steps": [{"step": "MoO2Br2(g) → MoO2Br2*", "values": "as above"}]}, "by_thermodynamics": {"about": "Each reactant's most favourable overall reaction by itself or with the film, whatever its rate, among the calculated solids and this network's gases, by rev-vdW-DF2's free energy at 300 °C.", "MoO2Br2": {"reaction": "Mo2N(s) + MoO2Br2(g) → MoBr2(s) + MoO2(s) + MoN(s)", "electronic energy, and free energy at 200, 300 and 400 °C with each gas at 1 bar, in eV": {"rev-vdW-DF2": [-2.52, -1.26, -1.01, -0.76], "r²SCAN+rVV10": [-3.03, -1.77, -1.52, -1.27], "optB88-vdW": [-2.8, -1.54, -1.29, -1.05], "RPBE": [-0.66, 0.6, 0.85, 1.1]}, "agreement": "The functionals disagree on the sign at 300 °C, where they differ by up to 2.37 eV, or 203% of its mean size."}, "N2H4": {"reaction": "2 Mo2N(s) + N2H4(g) → 4 MoN(s) + 2 H2(g)", "electronic energy, and free energy at 200, 300 and 400 °C with each gas at 1 bar, in eV": {"rev-vdW-DF2": [-2.5, -3.19, -3.23, -3.28], "r²SCAN+rVV10": [-2.53, -3.21, -3.26, -3.31], "optB88-vdW": [-2.67, -3.35, -3.4, -3.44], "RPBE": [-1.3, -1.98, -2.02, -2.07]}, "agreement": "The functionals agree on the sign at 300 °C, where they differ by up to 1.38 eV, or 46% of its mean size."}}, "decomposition_in_the_gas": {"method": "Single points in Gaussian bases in our DFT code, on PBE0-D3(BJ) structures, for the single steps that a search with the learned potential OrbMol-v2 found likeliest. Saddles have transition-state theory's rates, and bonds that break without one a ceiling, from rejoining at every collision. The rates are for 10 Pa of the vapour in 100 Pa of N2, and are forward ones alone, so less is lost where the products rejoin. Surfaces, chains and routes of several steps aren't counted, and can be far faster. Against 5 measured rates of silanes' and aluminium alkyls' eliminations at high pressure, the rates were off by a mean factor of 18.1 in ωB97M-V, 19.8 in PBE0-D3(BJ) and 86.0 in r²SCAN-D4. As free-energy barriers, in ωB97M-V, 8 differences between them of over 0.2 eV (0.68 on average) were 29% off, and 100% had the right sign. So ωB97M-V missed our pass mark (tenfold, with differences under 50% off and 85% right in sign). No transition metal's rate was checked, nor the slowing at low pressure. These rates aren't in the simulation.", "MoO2Br2": {"fastest_at_400_°C": "MoO2Br2 → MoO2Br + Br", "log10 of a ceiling on the calculated channels' forward rate per second at 200, 300 and 400 °C": {"ωB97M-V": [-20.3, -14.4, -10.3], "PBE0-D3(BJ)": [-22.4, -16.1, -11.7], "r²SCAN-D4": [-24.1, -17.5, -12.9], "ωB97M(2)": [-22.9, -16.5, -12.0], "CCSD(T)": [-22.0, -15.8, -11.5]}}, "N2H4": {"fastest_at_400_°C": "N2H4 → 2 NH2", "doubts": ["The total lacks N2H4 → NHNH + H2, which has no rate but may be faster."], "log10 of a ceiling on the calculated channels' forward rate per second at 200, 300 and 400 °C": {"ωB97M-V": [-16.7, -11.6, -8.0], "PBE0-D3(BJ)": [-16.1, -11.1, -7.6], "r²SCAN-D4": [-13.5, -9.0, -5.9], "ωB97M(2)": [-16.8, -11.7, -8.1], "CCSD(T)": [-15.6, -10.7, -7.3]}}}}, "simulated_growth": {"about": "Simulated every 25 °C. Growth is the metal's atoms a nm² in the last cycle, and counts from 0.15. It's unlimited, as in chemical vapour deposition, if it's over 30 or if a dose of the precursor by itself still deposits over a quarter as much after 200 to 1,900 s of it, on the shared steps, which lack any traps or routes that this cycle's add. That deposit may then still be changing, by tenfold or more. What one reactant deposits otherwise is named at about that share, and etching is a net loss of the metal. Such rates assume an endless supply of gas. Self-limited growth needn't be saturated, since the cycle may clear the residues that stop a reactant by itself. A window is where growth is self-limited, the metal's share of the deposit is within 9 at.% of the film's, the precursor doesn't go on depositing with its residues, and no foreign solid is named. One is named only if it's favoured at the end of every dose (in unlimited growth, of the precursor's), among the elements and the incomplete set of compounds, nearly all binary, that were calculated. The face also has to hold over one atom a nm² of each of its foreign elements, even if only in whole ligands, so a solid may be favoured within a window too. Of several, the one that gains most for each of its atoms is named, though another may be more stable. Where the cycles swing, and no solid passes that test in all of them, one that passes it in over half of them is named. All four functionals put every checked deposition from a halide, a carbonyl or RuO4 too far uphill, by about half of its enthalpy's mean size, so a lack of growth, or etching, may be false even where they agree.", "doubt": "On a nitride the model has only some of the states through which a real cycle may run, and the metal has to lose its halogens and organic ligands before it joins the film. That can decide the outcome, so a lack of growth may be false. In rev-vdW-DF2 a deposit of another composition grows at 350 to 650 °C, which doesn't count as the film. At 350 °C the solids gain 1.0 N for each Mo. MoO2Br or MoOBr2 leaves as fast as its vapour pressure in the model allows at 475 °C in rev-vdW-DF2; 375 and 500 to 550 °C in r²SCAN+rVV10; 500 to 525 °C in optB88-vdW. That rate is an upper bound, and the pressure can be several powers of ten off, so any etching, onset or end of growth there is unsure. Near or below the simulated amounts of N*, DFT's layers rebuild the face or react, so their saturation is unsure, and a real face may go on reacting.", "rev-vdW-DF2": {"outcomes": {"50 to 325 °C": "no growth of Mo2N", "350 to 650 °C": "self-limited growth, off the film's composition"}, "°C": [100, 150, 200, 250, 300, 350, 400], "Mo in a cycle": [0, 0, 0, 0, 0.011, 0.44, 1.9], "N in a cycle": [0, 0, 0, 0, 0.011, 0.44, 1.9], "Mo from the precursor alone": [0, 0, 0, 0, 0, 0, 0], "at_325_°C_where_the_cycles_give_no_growth": {"left_on_each_nm2": {"N*": 11, "MoO2Br2*": 2.2, "Br*": 0.81, "MoO2NBr*": 0.36}, "most_limiting_step": "MoO2N* → MoON* + O*, in the dose and purge of N2H4. Its barrier on the bare face is 1.13 eV. Made ten times faster both ways, it raises the growth a few cycles later from 0.078 to 0.35, the most of 26 tried that pile up no residue. Over the last 20 of 200 more cycles the mean growth is 0.35 with that haste, and 0.078 without."}}, "r²SCAN+rVV10": {"outcomes": {"50 °C": "no growth of Mo2N, with solid MoO2 favoured", "75 to 400 °C": "no growth of Mo2N", "425 to 650 °C": "self-limited growth, off the film's composition"}, "°C": [100, 150, 200, 250, 300, 350, 400], "Mo in a cycle": [0, 0, 0, 0, 0, 0, 0.15], "N in a cycle": [0, 0, 0, 0, 0, 0, 0.15], "Mo from the precursor alone": [0, 0, 0, 0, 0, 0, 0], "at_400_°C_where_the_cycles_give_no_growth": {"left_on_each_nm2": {"N*": 11, "MoO2Br2*": 2.2, "Br*": 0.86, "MoO2NBr*": 0.31}, "most_limiting_step": "MoO2N* → MoON* + O*, in the dose and purge of N2H4. Its barrier on the bare face is 1.19 eV. Made ten times faster both ways, it raises the growth a few cycles later from 0.15 to 0.54, the most of 26 tried that pile up no residue. Over the last 20 of 200 more cycles the mean growth is 0.54 with that haste, and 0.15 without."}}, "optB88-vdW": {"outcomes": {"50 to 325 °C": "no growth of Mo2N", "350 to 600 °C": "self-limited growth, off the film's composition", "625 °C": "no growth of Mo2N", "650 °C": "etching"}, "°C": [100, 150, 200, 250, 300, 350, 400], "Mo in a cycle": [0, 0, 0, 0, 0.012, 0.45, 1.1], "N in a cycle": [0, 0, 0, 0, 0.012, 0.45, 1.1], "Mo from the precursor alone": [0, 0, 0, 0, 0, 0, 0], "at_325_°C_where_the_cycles_give_no_growth": {"left_on_each_nm2": {"N*": 11, "MoO2Br2*": 2.3, "Br*": 0.9, "MoO2NBr*": 0.23}, "most_limiting_step": "MoO2N* → MoON* + O*, in the dose and purge of N2H4. Its barrier on the bare face is 1.09 eV. Made ten times faster both ways, it raises the growth a few cycles later from 0.093 to 0.34, the most of 26 tried that pile up no residue. Over the last 20 of 200 more cycles the mean growth is 0.34 with that haste, and 0.093 without."}}, "RPBE": {"outcomes": {"50 to 450 °C": "no growth of Mo2N", "475 to 525 °C": "etching", "550 to 575 °C": "etching; a dose converts or removes nearly all of the main solid within reach, so the amounts may depend on that assumed depth", "600 °C": "etching", "625 to 650 °C": "etching; a dose converts or removes nearly all of the main solid within reach, so the amounts may depend on that assumed depth"}, "°C": [100, 150, 200, 250, 300, 350, 400], "Mo in a cycle": [0, 0, 0, 0, 0, 0, -0.021], "N in a cycle": [0, 0, 0, 0, 0, 0, -0.011], "Mo from the precursor alone": [0, 0, 0, 0, 0, -0.0099, -0.049], "at_400_°C_where_the_cycles_give_no_growth": {"left_on_each_nm2": {"N*": 11, "MoO2N*": 3.2, "Br*": 0.68, "MoO2*": 0.15}}}, "rev-vdW-DF2, if every adsorbate crowds every other": {"50 to 175 °C": "no growth of Mo2N, with solid MoO2 favoured", "200 to 400 °C": "no growth of Mo2N", "425 °C": "no growth of Mo2N; the precursor by itself deposits more if its residues can form MoO2", "450 °C": "no growth of Mo2N", "475 to 650 °C": "self-limited growth, off the film's composition"}, "rev-vdW-DF2, if a metal atom can join or leave the film with one halogen, as at a kink": {"50 to 325 °C": "no growth of Mo2N", "350 to 650 °C": "self-limited growth, off the film's composition"}}, "one_simulated_cycle": {"about": "Cycle 6 of rev-vdW-DF2's simulation at 375 °C, on each nm². Only the largest amounts are given.", "doses": [{"dose": "MoO2Br2", "gases_given_off_less_taken_up": {"MoO2Br2(g)": -1.5, "Br2(g)": 1.3, "N2(g)": 0.13, "MoOBr3(g)": 0.018}, "left_after_its_purge": {"N*": 11, "MoO2Br2*": 2.5, "Br*": 0.65, "O*": 0.32}, "change_in_solids": {"MoN(s)": -0.033}}, {"dose": "N2H4", "gases_given_off_less_taken_up": {"H2(g)": 6100, "N2H4(g)": -3100, "N2(g)": 3100, "H2O(g)": 2.7, "NH3(g)": 0.53, "MoO2Br2(g)": 0.13, "NHNH(g)": 0.026}, "left_after_its_purge": {"N*": 11, "Br*": 3.6, "MoO2Br2*": 0.78, "O*": 0.36, "MoO2NBr*": 0.23}, "change_in_solids": {"MoN(s)": 1.4}}]}, "simulated_window_up_to_400_°C": {"rev-vdW-DF2": "none", "r²SCAN+rVV10": "none", "optB88-vdW": "none", "RPBE": "none", "agreement": "No functional has one.", "rev-vdW-DF2, if every adsorbate crowds every other": "none", "rev-vdW-DF2, if the steps whose tops weren't found have no barrier": "none", "rev-vdW-DF2, if a metal atom can join or leave the film with one halogen, as at a kink": "none", "self-limited growth, without the window's other conditions": {"rev-vdW-DF2": "350 to 400 °C", "r²SCAN+rVV10": "none", "optB88-vdW": "350 to 400 °C", "RPBE": "none"}}}